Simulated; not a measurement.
{"formula": "Cu6Si", "space_group": "R-3m", "property": "electric field gradients and quadrupole couplings", "method": {"name": "r²SCAN", "program": "dft", "known_error": "In our tests on 74 crystals, 83 quadrupole couplings of various elements lay typically 10% from the measured ones, and within 25% four times in five, though small ones can be far off."}, "notes": ["The gradients are for atoms at rest. Vzz is the tensor's principal value of largest size. A coupling is the size of eQVzz/h, for the isotope's tabulated quadrupole moment Q (Stone, IAEA, INDC(NDS)-0833, 2021). A site's number counts its element's sites in the structure's order."], "caution": "Some of these results are doubtful; see the notes after them.", "structure": {"cell": {"a": 4.034, "c": 17.26}, "sites": [["Cu", "6c", 0, 0, 0.1405], ["Cu", "6c", 0, 0, 0.2868], ["Cu", "6c", 0, 0, 0.4297], ["Si", "3a", 0, 0, 0]], "relaxed_in": "r²SCAN", "starting_structure": "a calculated one from the Alexandria database"}, "values": {"sites": {"Cu1": {"Vzz_1e21_V_per_m2": 1.17, "asymmetry": 0.0, "Vzz_axis": "along c (along its bonds to Cu and Si)", "isotope": "63Cu", "quadrupole_coupling_size_MHz": 6.23, "highest_NQR_line_MHz": 3.11}, "Cu2": {"Vzz_1e21_V_per_m2": -1.53, "asymmetry": 0.0, "Vzz_axis": "along c (towards a neighbouring Cu)", "isotope": "63Cu", "quadrupole_coupling_size_MHz": 8.14, "highest_NQR_line_MHz": 4.07}, "Cu3": {"Vzz_1e21_V_per_m2": -0.12, "asymmetry": 0.0, "Vzz_axis": "along c (towards a neighbouring Cu)", "isotope": "63Cu", "quadrupole_coupling_size_MHz": 0.618, "highest_NQR_line_MHz": 0.309}, "Si": {"Vzz_1e21_V_per_m2": -0.29, "asymmetry": 0.0}}}, "ground_state": {"method": "r²SCAN", "program": "dft", "energy_above_hull_meV_per_atom": 45, "magnetic_order": "none"}, "notes_on_the_results": {"notes": ["At Cu3, a coarser mesh of k-points changes the gradient by 14%.", "By Löwdin's projections, Cu1's d orbitals hold 9.78 electrons, and dxy + dx²−y² − (dxz + dyz)/2 − dz² is +0.04, with z along the axis of Vzz; Cu2's d orbitals hold 9.75 electrons, and dxy + dx²−y² − (dxz + dyz)/2 − dz² is −0.04, with z along the axis of Vzz; Cu3's d orbitals hold 9.79 electrons, and dxy + dx²−y² − (dxz + dyz)/2 − dz² is 0.00, with z along the axis of Vzz. These counts move charge from anions to cations, so they compare only between sites with like neighbours, and to about 0.03 electron. A positive imbalance makes Vzz more positive, but uneven p orbitals, which aren't counted, often outweigh it.", "At Si, a coarser mesh of k-points may change the gradient by up to a quarter, or by 0.04 × 10²¹ V/m² where it is small."]}, "run_times": {"this_property": ["r²SCAN single point with electric field gradients (7 atoms, 5,324 k-points): 10 s on 16 vCPUs (AMD EPYC).", "r²SCAN single point with electric field gradients (7 atoms, 2,560 k-points): 28 s on 4 vCPUs (AMD EPYC).", "r²SCAN single point (7 atoms, 1,323 k-points): 21 s on 4 vCPUs (AMD EPYC).", "Together these used 5.9 vCPU-minutes."]}}